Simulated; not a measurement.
{"formula": "NbRhPt2", "space_group": "P4/mmm", "property": "orbital make-up of the electronic states", "method": {"name": "r²SCAN, with Löwdin's projections of the states", "program": "our DFT code", "known_error": "In our tests on 61 crystals, our DFT code and VASP agreed within 0.05 eV on a centre and 1 point on a share nine times in ten, but another choice of orbitals often changes a share by 10 to 60% of itself, and typically moves a centre by 0.1 eV, or by 0.3 for an early metal's d and 0.7 for a metal's p."}, "notes": ["Our DFT code projects the states on free atoms' orbitals, made orthogonal by Löwdin's method, and our own script averages over energy, so counts and shares are approximate.", "A shell's centre is the mean energy of the middle 80% of its filled states, over all its element's atoms, and its marks are the means around their 10% and 90% points. Its count includes its share of the bonds, so a formally empty shell has one too.", "Energies are from the Fermi level, and states are counted down to −12 eV, or −17 for Nb 4d. A shell may have gaps between its marks, so its centre is a mean and needn't be a level. Weight in a distant band can pull a mark far out, and the centre too.", "Densities of states are of both spins, and are converged to about 5%, except beside narrow peaks and in dips. Those at the Fermi level are averaged over about 0.1 eV, so beside a steep edge they take in its tail.", "The rest of the states lies in shells that aren't named, such as most elements' outer s, or in no orbital, as between the atoms. Most metals' empty p shells aren't projected on, so their neighbours' counts and shares take in part of that weight.", "These states are calculated without spin–orbit coupling, which would split Pt 5d."], "structure": {"cell": {"a": 3.9, "c": 4.008}, "sites": [["Nb", "1a", 0, 0, 0], ["Rh", "1c", 0.5, 0.5, 0], ["Pt", "2e", 0, 0.5, 0.5]], "relaxed_in": "r²SCAN", "starting_structure": "a calculated one from the Alexandria database"}, "values": {"filled_shells": {"Nb 4d": {"electrons_per_atom": 4.0, "centre_eV": -4.08, "lower_mark_eV": -6.7, "upper_mark_eV": -1.4}, "Rh 4d": {"electrons_per_atom": 8.3, "centre_eV": -3.23, "lower_mark_eV": -6.0, "upper_mark_eV": -1.1}, "Pt 5d": {"electrons_per_atom": 8.9, "centre_eV": -4.38, "lower_mark_eV": -6.5, "upper_mark_eV": -1.7}}, "states_at_the_fermi_level_per_eV_per_atom": 0.33, "mean_states_per_eV_per_atom_in_ranges_from_the_fermi_level": {"−1.5 to 0 eV": 0.52, "−0.3 to 0 eV": 0.28, "0 to 0.3 eV": 0.86, "0 to 1.5 eV": 1.24}, "shares_at_the_fermi_level_percent": {"Nb 4d": 40, "Pt 5d": 30, "Rh 4d": 23, "the rest": 8}, "states_at_the_fermi_level_per_eV_per_atom_of_its_element": {"Nb 4d": 0.52, "Rh 4d": 0.31, "Pt 5d": 0.2}}, "ground_state": {"method": "r²SCAN", "program": "our DFT code", "energy_above_hull_meV_per_atom": 29, "magnetic_order": "none"}, "notes_on_the_results": {"notes": ["Within 1.5 eV of the Fermi level the density of states, per eV and atom and averaged over about 0.1 eV, is highest (1.62) at +0.50 eV. It stays above half of that from +0.12 to +1.48 eV. Within 1.5 eV of the Fermi level it is lowest (0.26) at −0.10 eV."]}, "run_times": {"this_property": ["Our DFT code, r²SCAN single point with density of states (4 atoms, 9×9×9 k-mesh, 4,624-point k-mesh for the density of states): 26 s on 4 vCPUs (AMD EPYC)."]}}